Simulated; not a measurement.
{"formula": "Cs", "space_group": "Im-3m", "property": "the elastic constants, and the bulk, shear and Young's moduli", "method": {"name": "small strains, starting from the crystal as relaxed in vdW-DF-cx", "program": "VASP 6.6.1", "run_in": "vdW-DF-cx", "as_run": ["VASP strained the relaxed crystal, in vdW-DF-cx."], "in_general": "The cell is strained slightly along each independent direction, its atoms are relaxed, and the elastic constants are read from the stresses, in the ground state's own method and magnetic order. The moduli are Hill's means for a dense polycrystal at 0 K. They say how a perfect crystal gives at first, and nothing of when it yields or breaks. Our DFT code, VASP or ABINIT gives the forces and stresses, and our own scripts fit the constants to them. Outside our DFT code they also relax the atoms, and they correct VASP's stress for its cutoff."}, "notes": ["VASP strained the relaxed crystal, in vdW-DF-cx."], "caution": "Some of these results are doubtful; see the notes after them.", "values": {"bulk_modulus_in_GPa": null, "shear_modulus_in_GPa": null, "Young's_modulus_in_GPa": null}, "structure": {"cell": {"a": 6.034}, "sites": [["Cs", "2a", 0, 0, 0]], "relaxed_in": "vdW-DF-cx", "starting_structure": "a measured one from the Crystallography Open Database"}, "notes_on_the_results": {"notes": ["Stiffness: no reliable result. A strained cell lies 1.9 meV per atom lower than it would if its stress were linear in the strain, so the stresses give no reliable elastic constants. That can happen where a strain lets an open shell's orbitals or spins settle into another state, or where the crystal is near an instability.", "A linear fit to the stresses all the same gives, in GPa, C₁₁ = 2.1, C₁₂ = 1.8, C₄₄ = 1.4 (atoms relaxed under strains of about 2%). Hill's mean of those gives a bulk modulus of 1.9 GPa and a shear modulus of 0.6 GPa. These numbers may be far off, and don't count as results."]}, "run_times": {"this_calculation": ["The learned potential PET-OMat, finite-difference Hessian to precondition DFT's relaxation, 6 runs (1 atom): 1 s each on 4 vCPUs (AMD EPYC), summing to 6 s.", "VASP, vdW-DF-cx relaxation in a fixed cell for the elastic constants, 6 runs (1 atom, 16×16×16 k-mesh, spin-polarised, 1 step): 90 s to 5.1 min each on 16 vCPUs, summing to 23 min.", "Together these used 6.2 vCPU-hours."]}}